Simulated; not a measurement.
{"formula": "Ca3Ge4", "space_group": "P6_3/m", "property": "point defect", "of": {"defect": "Ge vacancy", "site": ["Ge", "12i", 0.0897, 0.3462, 0.1049]}, "method": {"name": "DD-RSH-CAM supercell at one k-point, with the atoms held where r²SCAN left them after a search in PBEsol, and corrected for its size", "program": "VASP 6.6.1, with our DFT code for the band gap and the permittivities, and pydefect 0.10.1 for the correction"}, "caution": "Some of these results are doubtful; see the notes after them.", "structure": {"cell": {"a": 8.711, "c": 15.166}, "sites": [["Ca", "2a", 0, 0, 0.25], ["Ca", "2b", 0, 0, 0], ["Ca", "2c", "1/3", "2/3", 0.25], ["Ca", "12i", 0.0914, 0.4252, 0.5997], ["Ge", "2d", "2/3", "1/3", 0.25], ["Ge", "4f", "1/3", "2/3", 0.0526], ["Ge", "6h", 0.3697, 0.0563, 0.25], ["Ge", "12i", 0.0897, 0.3462, 0.1049]], "relaxed_in": "r²SCAN", "starting_structure": "a calculated one from the Materials Project"}, "values": {"host_band_gap_eV": 0.59, "stable_charges": [0], "further_charges_may_be_stable": true, "transition_levels": []}, "ground_state": {"method": "r²SCAN", "program": "our DFT code", "energy_above_hull_meV_per_atom": 13, "magnetic_order": "none"}, "notes_on_the_results": {"notes": ["Those differ slightly, which adds to the error of any difference between the runs, and can by itself fail a check.", "Charges from +2 to −2 were calculated, in a supercell of 126 atoms whose images lie 15.1 Å apart. There, at one mean-value k-point, away from Γ, VASP relaxed 15 defect structures with PBEsol, and then, with r²SCAN, the best at each charge that the defect held. A relaxation stops, often at its first step in the second functional, once it is predicted to gain under 4 meV more in the first or 8 meV in the second, and that gain is counted. One that runs out of steps may have up to 50 meV left. The size correction (after Kumagai and Oba) uses a static permittivity of 26 to 30 by axis, from our DFT code's perturbation theory with r²SCAN. That functional gives this crystal a direct gap of only 0.53 eV, so the permittivity is a rough one, from a coarse k-mesh that avoids the points of high symmetry. Of three sites it is on the one that is lowest at a charge of 0, by 0.01 and 0.21 eV in PBEsol. Its other charges were started only there, and on another site its levels may differ. Of the four sites that Ge has, only three were calculated.", "VASP then ran DD-RSH-CAM on one of the defect's structures and on the perfect cell, with the atoms held. Those are the states that were stable in r²SCAN or might become so, and the hybrid hasn't tested any other charge. The valence-band top is the perfect cell's highest level, moved by r²SCAN's step from its k-point to the true top, and the gap of 0.6 eV is DD-RSH-CAM's by our DFT code. DD-RSH-CAM's share of exact exchange falls from 100% at short range to 5% at long range, which is the inverse of the crystal's electronic permittivity, and is half way between at 0.4 Å.", "The defect seems to be neutral at every Fermi level, with no level found in the gap. No positive state was found to be stable in the gap. No negative state was found to be stable in the gap.", "Counting from the valence-band top, the study from r²SCAN's energies, in HSE06's gap of 0.7 eV, has no level in the gap.", "At a charge of 0, its 2 nearest Ge (at first 2.49 to 2.65 Å away) move by up to 0.2 Å inwards, and its nearest Ca (at first 2.98 Å away) moves about 0.15 Å inwards.", "The study in r²SCAN has these doubts, which the hybrid hasn't tested. A separate search, for the crystal's doping limits, found this defect lower, with a formation energy at the valence-band top of 1.49 eV at a charge of −1 and 1.91 eV at −2, though perhaps on another site. So a stable charge or a level may be missing or wrong here.", "The remaining notes are on the crystal's structure and ground state.", "Learned potentials relaxed some other structures of this formula and put them higher, and DFT didn't calculate them, so one may still be lower.", "In r²SCAN, a gap as narrow as this crystal's is often half the real one, or less."], "on_the_method": {"known_error": "This sort of defect wasn't checked systematically, but donors' levels deeper than 0.1 eV were 0.4 eV from measured ones on average, and anion vacancies' 0.2 eV."}}, "run_times": {"this_property": ["Our DFT code, r²SCAN DFPT permittivity and Born charges with their ground state (42 atoms, 75 k-points, 196-point k-mesh for the density and further k-points of its own for the field's response): 29 min on 16 vCPUs (Intel Xeon).", "Our DFT code, RPA@r²SCAN dielectric matrix at one q-point with its ground state (42 atoms, 1 k-point, 4,158 empty bands, 100 eV screening cutoff): 2.9 min on 16 vCPUs (AMD EPYC).", "Our DFT code, DD-RSH-CAM single point (42 atoms, 2×2×2 k-mesh): 4.2 min on 32 vCPUs (Intel Xeon).", "Our DFT code, DD-RSH-CAM's screened stand-in single point with band energies (42 atoms, 2×2×2 k-mesh, bands at 3 k-points): 6.5 min on 32 vCPUs (Intel Xeon).", "Our DFT code, r²SCAN single point (42 atoms, 18 k-points): 36 s on 4 vCPUs (Intel Xeon).", "Our DFT code, HSE06 single point with band energies (42 atoms, 2×2×2 k-mesh, bands at 3 k-points): 6.2 min on 32 vCPUs (Intel Xeon).", "Our DFT code, r²SCAN single point with band energies (42 atoms, 32 k-points, bands at 4 k-points): 17 s on 16 vCPUs (AMD EPYC).", "Our DFT code, r²SCAN DFPT permittivity and Born charges with their ground state (42 atoms, 18 k-points): 22 min on 16 vCPUs (AMD EPYC).", "Our DFT code, r²SCAN DFPT Γ-point phonons with their ground state (42 atoms, 18 k-points): 5.1 h on 16 vCPUs (AMD EPYC).", "pydefect, finite-size charge corrections, 12 runs: 2 to 3 s each on 4 vCPUs (AMD EPYC), summing to 29 s.", "Its runs, timed or not, include those on the perfect crystal, and the semilocal search for the defect's structures."]}}